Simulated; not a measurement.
{"title": "The resistivity that dilute S adds to Al", "method": "Plane-wave PAW DFT in our DFT code, at 570 eV with a Fermi–Dirac smearing of 0.1 eV. In a small cell of 64 sites, r²SCAN relaxed each defect from one or more shaken starts with no symmetry, and the lowest end was searched for lower electronic and magnetic states in each functional but LAK, which is run without spin, and only where r²SCAN finds no moment. A moment that gains under 0.01 eV is dropped. That form, and up to two within 0.2 eV of it, were then relaxed with their symmetry held in a large cell of 216 sites at the crystal's own lattice, which chose between them. The resistivity is that of a lone defect in the infinite metal, to all orders in the large cell's self-consistent potential (on 3×3×3 k-points), and is averaged over its equivalent sites and orientations. One at.% is one defect for each 100 of the crystal's atoms. PBEsol, RPBE and LAK take the same structure, scaled to their own volume of the crystal. It's the cold, dilute limit, with no phonons, clusters or Kondo effect, and with no spin–orbit coupling unless that is named.", "our tests": "In our r²SCAN tests on about ten symmetric defects in six good metals, a denser mesh or a smearing of 0.04 eV changed the resistivity by at most 2%, and a cell of half the size by at most 4% (or 5% for one very weak scatterer). On 28 impurities' places, about twice as many fresh starts of the same kinds found nothing lower by more than about 0.01 eV, but other kinds of start often did. The functionals' spread is no bound on the error. Every guest between the sites also had a separate search, which began with it in a host atom's place. That found a lower form for about one in twelve, all in compounds, and their records give that form or tell of it. About half of all the guests between the sites also had a wider search in VASP, which led to a form lower than ours for about 4% of them, so some of the rest probably have one too. Where H, B, C, N, O, F, P, S, Cl or Ar stands for a host atom, it was also searched from farther off that site. That found a lower form or pair at about one site in five, as their records say. Other guests had that search only in a few roomy hosts. About 600 of the searched sites also had a wider search in VASP, which led to a still lower form or pair at about 4% of them, so some of the rest probably have one too.", "lab check": "This method passed its lab check on elemental metals. The main method differed from the measured residual resistivities of 67 solutes and vacancies, in 12 elemental metals, by 30% on average, where our limit for passing is 35%. The 6 vacancies were off by a factor of 1.6 on average (5 too high), and the 12 solutes in cobalt by a factor of 1.6 on average (11 too low). The worst was a magnetic solute, too low by a factor of 4.9 in r²SCAN, but within a quarter in three other functionals. The main method differed from 6 less certain values, among them Ru's only two, by a factor of 2.3 on average. We found no measurement for Rh, Ir or a compound.", "host": {"formula": "Al", "structure": "fcc", "space group": "Fm-3m (225)", "a, b and c in r²SCAN, Å": [3.995, 3.995, 3.995]}, "defects": [{"defect": "S between the sites", "the added resistivity in the dilute limit, in µΩ·cm per at.%, as a mean over directions": {"r²SCAN": 4.6, "PBEsol": 4.41, "RPBE": 4.39, "LAK": 4.81}, "the methods' range, as % of their mean": 9, "that resistivity from the small cell, in r²SCAN": {"relaxed": 4.57}, "the relaxed defect, in r²SCAN": {"nearest atoms' distances from it, Å (and those of their sites in the perfect crystal)": ["4 Al at 2.21 (1.73)"], "largest move of a host atom, Å": 0.48, "swelling of the crystal at a fixed number of sites, Å³, from the stress": 34.6}, "search": {"starts": 3, "of which ended in this form": 3}, "doubts": ["Some of these results are doubtful; see the notes after them."], "notes_on_the_results": {"doubts": ["Its r²SCAN energy of formation is about 0.5 eV lower than in the small cell, and so may not have converged."]}}, {"defect": "S bound to a vacancy on the Al site", "the added resistivity in the dilute limit, in µΩ·cm per at.%, as a mean over directions": {"r²SCAN": 4.65, "PBEsol": 4.15, "RPBE": 4.14, "LAK": 4.92}, "the methods' range, as % of their mean": 17, "that resistivity from the small cell, in r²SCAN": {"relaxed": 4.61, "with the host's atoms left on their sites": 4.68}, "the relaxed defect, in r²SCAN": {"nearest atoms' distances from it, Å (and those of their sites in the perfect crystal)": ["3 Al at 2.38 (2.25)", "6 Al at 2.97 (2.93)"], "largest move of a host atom, Å": 0.13, "distance from the site's middle, Å": 0.76, "swelling of the crystal at a fixed number of sites, Å³, from the stress": 7.7}, "search": {"starts": 2, "of which ended in this form": 2}}], "where it sits": {"about": "Each place's energy over the lowest one's, in eV, with any host atom that it replaces returned to the crystal. Vibrations are left out, and this doesn't say how much dissolves.", "between the sites": {"r²SCAN": 1.19, "PBEsol": 1.0, "RPBE": 0.91}, "bound to a vacancy on the Al site": {"r²SCAN": 0.0, "PBEsol": 0.0, "RPBE": 0.0}}, "series": ["The resistivity of S between the sites in conductors for wiring", "The resistivity of foreign atoms between the sites of Al", "The resistivity of S in place of an atom in conductors for wiring", "The resistivity of foreign atoms on the Al site of Al"], "structures, in r²SCAN": {"crystal": {"primitive vectors, Å": [[0.0, 1.9977, 1.9977], [1.9977, 0.0, 1.9977], [1.9977, 1.9977, 0.0]], "atoms, Å": ["Al 0 0 0"], "supercell, in primitive vectors": [[6, 0, 0], [0, 6, 0], [0, 0, 6]]}, "S between the sites": {"place in the crystal, Å": [0.999, 0.999, 2.997], "nearest atoms, from there": ["S 0 0 0", "Al 1.274 -1.274 -1.274", "Al -1.274 1.274 -1.274", "Al 1.274 1.274 1.274", "Al -1.274 -1.274 1.274", "Al -1.004 -1.004 -3.032", "Al 1.004 1.004 -3.032", "Al 3.032 1.004 -1.004", "Al -1.004 -3.032 -1.004", "Al 3.032 -1.004 1.004", "Al 1.004 -3.032 1.004", "Al 1.004 3.032 -1.004", "Al -3.032 -1.004 -1.004", "Al 1.004 -1.004 3.032", "Al -1.004 3.032 1.004", "Al -3.032 1.004 1.004", "Al -1.004 1.004 3.032"]}, "S bound to a vacancy on the Al site": {"place in the crystal, Å": [0.0, 0.0, 0.0], "nearest atoms, from there": ["S 0.44 0.44 0.44", "Al -1.981 -1.981 0.007", "Al -1.981 0.007 -1.981", "Al 0.007 -1.981 -1.981", "Al -0.019 -2.028 2.026", "Al -0.019 2.026 -2.028", "Al -2.028 -0.019 2.026", "Al -2.028 2.026 -0.019", "Al 2.026 -0.019 -2.028", "Al 2.026 -2.028 -0.019", "Al 2.083 2.083 -0.055", "Al 2.083 -0.055 2.083", "Al -0.055 2.083 2.083", "Al -3.98 0.003 0.003", "Al 0.003 -3.98 0.003", "Al 0.003 0.003 -3.98", "Al -0.006 -0.006 4.009", "Al -0.006 4.009 -0.006", "Al 4.009 -0.006 -0.006", "Al 3.986 1.988 1.988", "Al 1.988 3.986 1.988", "Al 1.988 1.988 3.986", "Al -3.995 -1.992 -1.992", "Al -1.992 -3.995 -1.992", "Al -1.992 -1.992 -3.995"]}}, "run_times": ["r²SCAN relaxation of the perfect crystal in our DFT code (1 atoms): 3 s on 8 vCPUs (AMD EPYC).", "r²SCAN relaxations from several starts, without symmetry, in our DFT code, 2 runs (64 to 65 atoms): 135 to 151 s each on 16 vCPUs (AMD EPYC).", "r²SCAN search for lower electronic states in our DFT code, 2 runs (64 to 65 atoms): 39 to 72 s each on 16 vCPUs (AMD EPYC).", "PBEsol stresses of the perfect crystal, for its volume, in our DFT code (1 atoms): 5 s on 8 vCPUs (AMD EPYC).", "PBEsol search for lower electronic states in our DFT code, 2 runs (64 to 65 atoms): 39 to 52 s each on 16 vCPUs (AMD EPYC).", "RPBE stresses of the perfect crystal, for its volume, in our DFT code (1 atoms): 6 s on 8 vCPUs (AMD EPYC).", "RPBE search for lower electronic states in our DFT code, 2 runs (64 to 65 atoms): 30 to 45 s each on 16 vCPUs (AMD EPYC).", "r²SCAN relaxation in our DFT code, 2 runs (216 to 217 atoms): 52 to 75 s each on 16 vCPUs (AMD EPYC).", "r²SCAN residual resistivity in our DFT code, 5 runs (64 to 217 atoms): 22 to 195 s each on 16 vCPUs (AMD EPYC).", "PBEsol residual resistivity in our DFT code, 2 runs (216 to 217 atoms): 113 to 179 s each on 16 vCPUs (AMD EPYC).", "RPBE residual resistivity in our DFT code, 2 runs (216 to 217 atoms): 203 to 207 s each on 16 vCPUs (AMD EPYC).", "LAK stresses of the perfect crystal, for its volume, in our DFT code (1 atoms): 6 s on 8 vCPUs (AMD EPYC).", "LAK residual resistivity in our DFT code, 2 runs (216 to 217 atoms): 126 to 157 s each on 16 vCPUs (AMD EPYC).", "r²SCAN single point on the perfect supercell in our DFT code, 2 runs (64 to 216 atoms): 6 to 15 s each on 16 vCPUs (AMD EPYC).", "PBEsol single point on the perfect supercell in our DFT code (216 atoms): 14 s on 16 vCPUs (AMD EPYC).", "RPBE single point on the perfect supercell in our DFT code (216 atoms): 13 s on 16 vCPUs (AMD EPYC).", "r²SCAN stresses of the perfect crystal, for its volume, in our DFT code (1 atoms): 4 s on 8 vCPUs (AMD EPYC)."]}